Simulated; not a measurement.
{"formula": "BaSnF6", "space_group": "R-3", "property": "pair of antisites", "of": {"defect": "Ba and Sn on each other's sites", "charge": 0}, "method": {"name": "r²SCAN supercell, relaxed in a fixed cell", "program": "dft", "known_error": "It wasn't checked against measurement; in our tests larger cells changed it by up to 0.52 eV, and may change it by more where the two atoms aren't neighbours or leave their sites."}, "notes": ["Only the neutral defect was calculated, though in a crystal with a gap a charged one may cost less.", "The values leave out spin–orbit coupling.", "The remaining notes are on the crystal's structure and ground state.", "The gap of a halide in r²SCAN is typically 25 to 35% too narrow, by our tests."], "caution": "Some of these results are doubtful; see the notes after them.", "structure": {"cell": {"a": 7.407, "c": 7.383}, "sites": [["Ba", "3a", 0, 0, 0], ["Sn", "3b", 0, 0, 0.5], ["F", "18f", 0.0669, 0.2346, 0.6657]], "relaxed_in": "r²SCAN", "starting_structure": "a calculated one from the Materials Project"}, "values": {"energy_to_exchange_two_nearby_atoms_eV": null}, "ground_state": {"method": "r²SCAN", "program": "dft", "energy_above_hull_meV_per_atom": 0, "magnetic_order": "none"}, "notes_on_the_results": {"notes": ["Its energy isn't settled. Of the 17 atoms over 5.2 Å away, it moves 6 by more than the 0.5 Å that is allowed. The largest such move is F's 0.75 Å, so the supercell may be too small for it, or the crystal unstable. In a supercell of 72 atoms that repeats every 10.5 Å, the calculation gave 6.61 eV for the exchange of Ba–Sn (3.69 Å). A lone swap's energy in this crystal may be very different, so nothing here counts as a value. A learned potential (PET-OMat) gave DFT its first guess."]}, "run_times": {"this_property": ["The learned potential PET-OMat, relaxations of a supercell with an antisite pair (72 atoms, 1 defect position): 88 s on 16 vCPUs (Intel Xeon).", "r²SCAN relaxation in a fixed cell, 2 runs (72 atoms, 9 k-points, 7 steps): 31 to 32 s each on 16 vCPUs (AMD EPYC).", "r²SCAN single point, 3 runs (72 atoms): from 29 s to 38 s (both of those: 9 k-points, spin-polarised) on 16 vCPUs (AMD EPYC), summing to 96 s.", "r²SCAN single point, 2 runs (8 atoms): 8 s (81 k-points) and 22 s (243 k-points) on 4 vCPUs (AMD EPYC).", "Together these used 68 vCPU-minutes.", "Its runs, timed or not, include those on the perfect crystal."]}}